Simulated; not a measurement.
{"formula": "CaIrGaAl", "space_group": "Cmc2_1", "property": "relaxed structure and formation energy", "method": {"name": "r²SCAN", "program": "dft", "known_error": "On alloys and other crystals with few anions or none in our tests, it missed measured formation enthalpies by 0.05 eV per atom and volumes by 1.5% on average. Its competing phases and elements may have used any of our builds. Put on one zero, their energies agreed within 0.13 meV per atom in nine of ten, but about one magnetic run in fifty ended in another state."}, "notes": ["A learned potential took the relaxation's first steps, and DFT finished it. No distortion of lower symmetry was looked for, except any that an order of spins or orbitals brings, so the crystal may be unstable against one.", "The values with spin–orbit coupling rest on a further run, with no atom moved. All the others leave it out.", "The hull is built from a list of measured and predicted phases of these elements, in the same method. Most of those were relaxed by a learned potential and then loosely by DFT, which in a few left the potential's cell as it was.", "In our tests the cohesive energies of 22 transition metals missed by 0.4 eV per atom on average, and a compound carries its elements' errors in proportion.", "The states at the Fermi level are averaged over about 0.1 eV.", "The formation energy is relative to fcc Ca, fcc Ir, α-Ga and fcc Al.", "Our list of phases has no other structure of this formula, so none was compared."], "structure": {"cell": {"a": 4.149, "b": 10.595, "c": 7.177}, "sites": [["Ca", "4a", 0, 0.0581, 0], ["Ir", "4a", 0, 0.2158, 0.4958], ["Ga", "4a", 0, 0.3386, 0.1923], ["Al", "4a", 0, 0.3259, 0.8076]], "relaxed_in": "r²SCAN", "before_relaxation": {"source": "a calculated one from the Open Quantum Materials Database", "space_group": "Cmc2_1", "cell": {"a": 4.178, "b": 10.52, "c": 7.187}, "sites": [["Ca", "4a", 0, 0.0617, 0], ["Ir", "4a", 0, 0.2155, 0.4957], ["Ga", "4a", 0, 0.3465, 0.1943], ["Al", "4a", 0, 0.3323, 0.8065]]}}, "values": {"formation_energy_eV_per_atom": -0.714, "energy_above_hull_meV_per_atom": 71, "cohesive_energy_eV_per_atom": 4.62, "band_gap_eV": 0.0, "states_at_fermi_level_per_eV_per_atom": 0.46, "unenhanced_sommerfeld_coefficient_mJ_per_K2_per_mol_of_atoms": 1.09, "density_g_per_cm3": 6.93, "volume_Å3_per_atom": 19.72, "magnetic_order": "none", "formation_energy_with_spin_orbit_eV_per_atom": -0.705, "band_gap_with_spin_orbit_eV": 0.0, "states_at_fermi_level_with_spin_orbit_per_eV_per_atom": 0.45, "dimensions_of_bonding": 3, "is_polar": true, "nearest_neighbours_Å": {"Ir–Al": 2.51, "Ir–Ga": 2.54, "Ca–Ir": 2.9}, "neighbours": {"Ca": "3 Ir (1 at 2.90 and 2 at 3.17 Å), 5 Al (1 at 3.16, 2 at 3.27 and 2 at 3.50 Å) and 5 Ga (2 at 3.22, 1 at 3.28 and 2 at 3.41 Å)", "Ir": "3 Al (2 at 2.51 and 1 at 2.52 Å), 3 Ga (1 at 2.54 and 2 at 2.57 Å) and 3 Ca (1 at 2.90 and 2 at 3.17 Å)", "Ga": "3 Ir (1 at 2.54 and 2 at 2.57 Å), 3 Al (1 at 2.76 and 2 at 2.83 Å) and 5 Ca (2 at 3.22, 1 at 3.28 and 2 at 3.41 Å)", "Al": "3 Ir (2 at 2.51 and 1 at 2.52 Å), 3 Ga (1 at 2.76 and 2 at 2.83 Å) and 5 Ca (1 at 3.16, 2 at 3.27 and 2 at 3.50 Å)"}, "shortest_distances_of_other_pairs_Å": {"Ca–Ca": 3.79}, "lowest_mixture_of_other_formulas": [{"formula": "IrAl", "space_group": "Pm-3m", "share_of_atoms": 0.5, "formation_energy_eV_per_atom": -1.037, "structure_is_from": "the Materials Project"}, {"formula": "CaGa", "space_group": "Cmcm", "share_of_atoms": 0.5, "formation_energy_eV_per_atom": -0.534, "structure_is_from": "the Materials Project"}], "energy_above_that_mixture_meV_per_atom": 71}, "notes_on_the_results": {"notes": ["No lower state came from starting with parallel or opposed spins."]}, "run_times": {"relaxation_and_ground_state": ["The learned potential PET-MAD, first guess at the structure, which DFT may not use (8 atoms): 10 s on 4 vCPUs (AMD EPYC).", "r²SCAN single point, 6 runs (8 atoms): from 9 s (72 k-points, spin-polarised) to 24 s (576 k-points) on 4 vCPUs (AMD EPYC), summing to 86 s.", "r²SCAN single point, 5 runs (spin-polarised, light settings): from 10 s (8 atoms, 240 k-points) to 22 s (16 atoms, 150 k-points) on 16 vCPUs, summing to 75 s.", "r²SCAN relaxation (8 atoms, 240 k-points, 7 steps): 17 s on 16 vCPUs (AMD EPYC).", "r²SCAN single point with band energies (8 atoms, 288 k-points, bands at 244 k-points): 11 s on 16 vCPUs (AMD EPYC).", "r²SCAN single point with density of states (8 atoms, 108 k-points, 864-point k-mesh for the density of states): 16 s on 4 vCPUs (AMD EPYC).", "r²SCAN+SOC single point with density of states (8 atoms, 108 k-points, 864-point k-mesh for the density of states): 28 s on 16 vCPUs (Intel Xeon).", "Together these used 42 vCPU-minutes."]}}